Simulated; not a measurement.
{"step": "Rh(acac)3* → Rh(CH3C(O)CHC(CH2)O)(acac)2* + H*", "abbreviations": {"acac": "acetylacetonate, C5H7O2"}, "face": "Rh(111)", "about": "Part of a network of reactions for the thermal atomic layer deposition of Rh on itself. The slab was cut from the crystal at rev-vdW-DF2's lattice (a = 3.811 Å), and is 6.6 Å thick, with its lowest 50% of atoms held. In rev-vdW-DF2's tests of this slab with Cl, CO and an adatom, a finer k-mesh than the energies' moved an energy of adsorption by up to 0.01 eV (0.6%), a wider cell (where the site was the same) by 0.04 eV (2.1%), and more held layers by 0.06 eV (3.0%), where the percentages are of those energies' mean size. The clean slab has no moment in rev-vdW-DF2, but r²SCAN+rVV10 has a magnetic state that is 3 meV an atom lower, which isn't used.", "method": "Plane-wave PAW DFT in our DFT code. rev-vdW-DF2 made the structures and vibrations, from starts that learned potentials proposed, and r²SCAN+rVV10, optB88-vdW and RPBE are single points on those structures. optB88-vdW is close kin to rev-vdW-DF2, so their agreement shows little, and RPBE has no dispersion, so it binds large fragments too weakly. A star marks what is adsorbed. Each fragment is alone in its cell on a clean face, where a film that grows is crowded and rough. Energies are electronic, with no zero-point energy unless they say so. The slab is Rh100, with its lowest 50 atoms held, in a cell of 1.57 nm² by 27.5 Å, with a dipole correction. Its k-mesh is 2×2 shifted for structures and 3×3 for energies, which are extrapolated from a Gaussian smearing of 0.2 eV. Each energy had a search for lower electronic states. rev-vdW-DF2's also tested for a magnet, and the other methods have spin only where it found one. Wavenumbers are with the slab held still, so by the reduced mass the stretch of a bond to one of its atoms is too low, by up to about half where that atom is much the lighter. Reactants and products are each at their lowest found, and apart, from runs that aren't among those timed here. For a metal complex that any cycle doses, a whole silane, H2, O2, O3 and N2O, that is only among the forms in which it lands from the gas. Free molecules and solids were relaxed in rev-vdW-DF2 too, in cells and meshes of their own, and each method has one cutoff for them and the slab. Atoms count as bonded within 1.22 times the sum of their covalent radii plus 0.1 Å, and hollows of different stacking aren't told apart.", "search": "The learned potential PET-MAD began 18 scans and 40 guesses with the bonds half made, and refined the lowest, which it also tried at 24 other places. Another learned potential climbed from 32 copies of the lowest tops. DFT tried 3 of the lowest paths, and a lower one may exist. Moves between sites and conformers are taken to be faster than the step. One calculator jumped between all these structures, which is the likely cause of any warning on its trajectory's energy.", "known_errors": ["Against 15 barriers of small molecules on Ru, Rh, Ir and NiAl, derived from measurements (three are those of functionals that match molecular beams, one of them RPBE), the mean absolute error was 0.41 eV (46% of the mean size) in rev-vdW-DF2, 0.50 (55%) in r²SCAN+rVV10, 0.35 (39%) in optB88-vdW and 0.16 (18%) in RPBE. On average rev-vdW-DF2 put the 7 from the gas 0.56 eV (77%) too low, the 5 splittings on the surface 0.29 eV (31%) too low and the 3 recombinations 0.28 eV (22%) too high. In rev-vdW-DF2, 29 differences between them of over 0.2 eV (0.87 on average) were 58% off, and 86% had the right sign. So rev-vdW-DF2 missed our pass mark (0.2 eV and 25%, with differences under 50% off and 85% right in sign). RPBE met it. Trends between faces are barely tested. No measured case had a halogen, a precursor or a large ligand, or was on Mo or a silicide.", "In all 26 whole reactions that were checked against tabulated enthalpies (of metal halides, carbonyls and RuO₄), all four methods put the way from the gaseous precursor to the film too far uphill, by a mean 1.6 to 1.9 eV a molecule (47% to 57% of the mean size). Their spread doesn't show this error, and how it's shared among the steps is unknown.", "A random 162 steps were searched again on PET-MAD alone, about three times as hard and from another seed. In rev-vdW-DF2 its top was over 0.1 eV lower (about 14% of a typical barrier) in 24, and that much higher in 11. Only 10 of the lower ones were converged saddles that lead to the products, and those were at most 0.5 eV lower.", "As a test of the program alone, VASP made r²SCAN+rVV10 single points on the same structures for 1099 steps of smaller fragments without spin. Its barriers differed from our DFT code's by a mean 0.004 eV (0.6% of their mean size), and by at most 0.03."], "outcome": "The top is a saddle that was converged on DFT's forces, with a negative curvature along its mode. DFT relaxations from its two sides gave the structures before and after it. Those could stop at 0.05 eV/Å, so either may be a shelf and no true minimum.", "top_above_the_reactants_eV": {"rev-vdW-DF2": 0.39, "r²SCAN+rVV10": 0.33, "optB88-vdW": 0.5, "RPBE": 0.5, "range": "0.17 eV, 40% of their mean size (0.17 eV without RPBE)"}, "top_above_the_free_molecule_eV": {"rev-vdW-DF2": -2.05, "r²SCAN+rVV10": -2.94, "optB88-vdW": -2.02, "RPBE": 2.06, "range": "5.00 eV, 221% of their mean size (0.92 eV without RPBE)", "signs": "differ, but only by RPBE's"}, "reaction_energy_eV": {"rev-vdW-DF2": -1.2, "r²SCAN+rVV10": -1.55, "optB88-vdW": -1.04, "RPBE": 0.23, "range": "1.78 eV, 177% of their mean size (0.51 eV without RPBE)", "signs": "differ, but only by RPBE's"}, "rates": {"about": "By transition-state theory, at kT/h over the highest in free energy of the top and the two sides, with no tunnelling, diffusion or count of equivalent paths. Where two fragments meet, a constant is per site, and is to be multiplied by both coverages. The adsorbate's atoms vibrate harmonically on a rigid slab, with imaginary modes and those under 50 cm⁻¹ raised to that, which understates the entropy of what is loosely bound.", "°C": [200, 300, 400], "forward": {"rev-vdW-DF2_zero_point_change_to_the_top_eV": -0.14, "rev-vdW-DF2_prefactor_over_the_top_at_300_°C_per_s": "6.3e+12", "log10_rate_constant_per_s": {"rev-vdW-DF2": [10.0, 10.6, 10.9], "r²SCAN+rVV10": [10.7, 11.1, 11.4], "optB88-vdW": [8.9, 9.6, 10.1], "RPBE": [8.9, 9.6, 10.1], "range": [1.8, 1.5, 1.3], "range_without_RPBE": [1.8, 1.5, 1.3]}}, "backward": {"rev-vdW-DF2_zero_point_change_to_the_top_eV": 0.05, "rev-vdW-DF2_prefactor_over_the_top_at_300_°C_per_s": "2.0e+14", "log10_rate_constant_per_s": {"rev-vdW-DF2": [-3.2, -0.1, 2.1], "r²SCAN+rVV10": [-6.3, -2.7, -0.1], "optB88-vdW": [-2.7, 0.3, 2.4], "RPBE": [10.9, 11.5, 11.9], "range": [17.2, 14.2, 12.0], "range_without_RPBE": [3.6, 3.0, 2.5]}}, "from_the_gas": {"about": "Of an ideal gas that is trapped at every collision, and then either leaves or takes this step, on 15 sites a nm².", "collisions_per_site_and_s_at_10_Pa": [4000.0, 3700.0, 3400.0], "log10_chance_per_collision": {"rev-vdW-DF2": [0.0, 0.0, 0.0], "r²SCAN+rVV10": [0.0, 0.0, 0.0], "optB88-vdW": [0.0, 0.0, 0.0], "RPBE": [-29.7, -26.2, -23.7], "range": [29.7, 26.2, 23.7], "range_without_RPBE": [0.0, 0.0, 0.0]}}}, "in_rev-vdW-DF2": {"apart": {"Rh(acac)3*": "C to 1 Rh (×5); O to 1 Rh (×3)", "Rh(CH3C(O)CHC(CH2)O)(acac)2*": "Rh to 1 Rh; C to 1 Rh (×8); O to 1 Rh (×5)", "H*": "H to 3 Rh"}, "along_the_path": {"before": {"eV_against_the_top_on_the_structures_mesh": -0.4, "parting_C11–H13_Å": 1.1, "bonded": "C to 1 Rh (×5); O to 1 Rh (×3)"}, "top": {"eV_against_the_top_on_the_structures_mesh": 0.0, "parting_C11–H13_Å": 1.39, "bonded": "C to 1 Rh (×6); H to 1 Rh; O to 1 Rh (×3)"}, "after": {"eV_against_the_top_on_the_structures_mesh": -0.56, "parting_C11–H13_Å": 2.34, "bonded": "C to 1 Rh (×5); H to 3 Rh; O to 1 Rh (×3)"}}, "at_the_top": {"bonds_to_the_slab_Å": {"C8–Rh(s)": [2.2], "C10–Rh(s)": [2.23], "C11–Rh(s)": [2.25], "H13–Rh(s)": [1.74], "O15–Rh(s)": [2.09], "C34–Rh(s)": [2.14], "O35–Rh(s)": [2.09], "C36–Rh(s)": [2.16], "C38–Rh(s)": [2.17], "O43–Rh(s)": [2.2]}, "own_bonds_Å": {"C2–C6": 1.5, "Rh1–O7": 2.04, "C6–O7": 1.27, "C6–C8": 1.45, "C8–C10": 1.47, "C10–C11": 1.47, "C11–H13": 1.39, "Rh1–O15": 2.09, "C10–O15": 1.37, "C16–C20": 1.51, "Rh1–O21": 2.0, "C20–O21": 1.29, "C20–C22": 1.4, "C22–C24": 1.41, "C24–C25": 1.51, "Rh1–O29": 2.02, "C24–O29": 1.28, "C30–C34": 1.52, "Rh1–O35": 2.04, "C34–O35": 1.41, "C34–C36": 1.47, "C36–C38": 1.45, "C38–C39": 1.51, "Rh1–O43": 2.07, "C38–O43": 1.38}, "bader_charge_e": -0.64, "bader_charges_e": {"Rh1": 1.36, "C2": 0.01, "C6": 0.79, "O7": -1.05, "C8": -0.11, "C10": 0.51, "C11": -0.09, "O15": -0.99, "C16": 0.02, "C20": 0.72, "O21": -1.04, "C22": -0.05, "C24": 0.76, "C25": 0.02, "O29": -1.04, "C30": 0.02, "C34": 0.42, "O35": -0.96, "C36": -0.07, "C38": 0.48, "C39": 0.02, "O43": -0.97}, "work_function_eV": {"clean": 5.42, "with_it": 3.82}, "d_band_centre_of_the_bonded_atoms_when_clean_eV": -1.77, "largest_move_of_a_slab_atom_Å": 0.22, "wavenumbers_cm-1": "681i 32 49 55 59 75 79 83 84 95 106 115 121 164 168 177 183 196 211 214 226 231 233 245 251 255 262 266 295 299 312 322 332 358 377 391 411 431 432 442 452 473 484 504 541 548 554 577 588 630 644 650 659 681 695 765 785 796 814 854 861 880 924 926 928 939 982 989 991 998 1001 1002 1012 1016 1018 1039 1052 1064 1130 1141 1182 1188 1205 1223 1232 1256 1331 1336 1342 1345 1347 1366 1377 1382 1392 1396 1401 1408 1416 1417 1418 1420 1422 1427 1453 1468 1507 1529 1541 2846 2866 2917 2924 2928 2954 2954 2985 2991 2994 3002 3009 3009 3014 3027 3041 3055 3055 3075 3114", "structure_Å": "Rh1 0.00 0.00 3.18; C2 3.02 2.85 3.58; H3 4.05 2.96 3.21; H4 2.97 3.04 4.66; H5 2.41 3.62 3.07; C6 2.44 1.51 3.26; O7 1.49 1.11 4.01; C8 3.02 0.72 2.20; H9 4.11 0.91 2.17; C10 2.71 -0.71 2.07; C11 3.69 -1.74 2.43; H12 3.23 -2.66 2.82; H13 4.43 -2.38 1.45; H14 4.54 -1.38 3.02; O15 1.39 -1.08 2.05; C16 -2.65 1.13 6.33; H17 -3.07 0.58 7.18; H18 -3.47 1.48 5.69; H19 -2.11 2.01 6.69; C20 -1.71 0.27 5.51; O21 -1.24 0.88 4.48; C22 -1.45 -1.05 5.90; H23 -1.98 -1.41 6.78; C24 -0.56 -1.94 5.28; C25 -0.41 -3.34 5.81; H26 0.65 -3.59 5.92; H27 -0.92 -3.48 6.77; H28 -0.84 -4.04 5.07; O29 0.18 -1.68 4.27; C30 -1.16 3.59 3.04; H31 -2.06 4.23 3.04; H32 -0.98 3.20 4.05; H33 -0.30 4.21 2.73; C34 -1.33 2.43 2.08; O35 -0.17 1.64 1.97; C36 -2.58 1.64 2.16; H37 -3.43 2.20 2.56; C38 -2.73 0.21 2.18; C39 -3.96 -0.38 2.84; H40 -4.82 0.30 2.78; H41 -4.23 -1.35 2.39; H42 -3.72 -0.59 3.91; O43 -1.68 -0.70 2.20; Rh(s) 2.51 1.08 0.09; Rh(s) 3.76 -1.36 0.22; Rh(s) 1.08 -1.37 0.01; Rh(s) -1.58 3.28 0.13; Rh(s) -0.18 1.02 -0.02; Rh(s) -2.99 0.96 0.16; Rh(s) -1.59 -1.35 0.10"}}, "notes": ["Rh(acac)3* is taken as it lands from the gas, with no full bond from its Rh to the slab. A form with one may be much lower, and may be the one in which it lands on another face.", "Whatever has over nine atoms other than H is in a wider cell than the rest. Each energy is taken against its own cell's clean slab.", "In RPBE the reactant lies above the free molecule at this structure, so that method's rates here mean little."], "run_times": ["a search for a fragment's poses with the learned potential PET-MAD (143 atoms): 920 s on 16 vCPUs (AMD EPYC).", "a search for a step's saddles with the learned potential PET-MAD (143 atoms): 905 s on 16 vCPUs (AMD EPYC).", "rev-vdW-DF2 search for a saddle and its ends in our DFT code, with the learned potential PET-MAD choosing the steps, 2 runs (143 atoms): 1,105 to 1,550 s each on 16 vCPUs (AMD EPYC).", "rev-vdW-DF2 relaxation of a slab in our DFT code (100 atoms): 59 s on 16 vCPUs (AMD EPYC).", "rev-vdW-DF2 single point on a slab in our DFT code, with a search for lower electronic states, 3 runs (100 to 143 atoms): 39 to 947 s each on 16 vCPUs (AMD EPYC).", "r²SCAN+rVV10 single point on a slab in our DFT code, with a search for lower electronic states, 2 runs (100 to 143 atoms): 298 to 387 s each on 16 vCPUs (AMD EPYC).", "optB88-vdW single point on a slab in our DFT code, with a search for lower electronic states, 2 runs (100 to 143 atoms): 86 to 133 s each on 16 vCPUs (AMD EPYC).", "RPBE single point on a slab in our DFT code, with a search for lower electronic states, 2 runs (100 to 143 atoms): 68 to 85 s each on 16 vCPUs (AMD EPYC).", "searches for saddles and their ends with a learned potential, and not DFT (143 atoms): 23 s on one shared H100.", "rev-vdW-DF2 force constants of an adsorbate by finite differences in our DFT code, 8 runs (143 atoms): 1,097 to 1,728 s each on 16 vCPUs (AMD EPYC, Intel Xeon)."]}